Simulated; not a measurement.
{"formula": "Mg5Au4Ge", "space_group": "P4/mmm", "property": "Bader charges", "method": {"name": "r²SCAN, with Bader's analysis of the density", "program": "our DFT code", "known_error": "In our tests on over 100 crystals, our DFT code's and VASP's mean charges of an element differed by 0.01 e in the median, and by about 0.3 e at most, in perchlorates, where our DFT code's match a calculation with all the electrons."}, "notes": ["Sites are numbered by element in the order of the structure's list, and are given only where an element's atoms differ by 0.05 e or more.", "A Bader charge is not an oxidation state: in a salt it's usually smaller, and in an alloy it also counts how the atoms share the space.", "Our own script averages the atoms' charges, and gives any maximum of the density on a bond between two like atoms of a non-metal or metalloid to those atoms.", "Electrons between the atoms, as in an electride, count as an atom's unless the density has a maximum there.", "The values leave out spin–orbit coupling."], "values": {"mean_charges_e": {"Mg": 1.61, "Au": -1.66, "Ge": -1.41}, "charges_of_unlike_sites_e": {"Au1": -1.62, "Au2": -1.71}, "mean_basin_volumes_Å3": {"Mg": 5.8, "Au": 29.7, "Ge": 30.2}}, "structure": {"cell": {"a": 3.266, "c": 16.677}, "sites": [["Mg", "1a", 0, 0, 0], ["Mg", "2g", 0, 0, 0.1965], ["Mg", "2g", 0, 0, 0.3925], ["Au", "2h", 0.5, 0.5, 0.0981], ["Au", "2h", 0.5, 0.5, 0.2947], ["Ge", "1d", 0.5, 0.5, 0.5]], "relaxed_in": "r²SCAN", "starting_structure": "a calculated one from the Alexandria database"}, "ground_state": {"method": "r²SCAN", "program": "our DFT code", "energy_above_hull_meV_per_atom": 46, "magnetic_order": "none"}, "run_times": {"this_property": ["Our DFT code, r²SCAN single point with Bader charges (10 atoms, 484 k-points): 20 s on 4 vCPUs (AMD EPYC)."]}}